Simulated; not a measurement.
{"formula": "Zr4ZnGaN2", "space_group": "P-6m2", "property": "optical response and colour of a metal", "method": {"name": "r²SCAN", "program": "dft", "known_error": "In our tests on 21 metals, its reflectance near 633 nm missed the measured one by 4 percentage points in the median, but by 19 to 28 in copper, TiN and AuAl₂, and in an earlier test by 38 in VN."}, "notes": ["The spectrum is that of independent particles, without local fields or spin–orbit coupling. The free electrons' damping isn't calculated, but taken as 0.1 eV. The transitions between bands are smeared by 0.1 eV, and their lifetimes, which would smooth peaks and dips, are left out.", "A reflectance is a flat surface's at normal incidence, and the colour is that of its mirror reflection in daylight. They and ε are means over polarisations. The film is free-standing and has that mean ε, and the sunlight is AM1.5G. The sphere is far smaller than the wavelength, and a value for a range is a mean over photon energy.", "The lowest plasmon is taken as the first energy at which ε₁ rises through zero with an ε₂ under 2, or under 5 if that zero is sharp. The strongest peak of energy loss can lie far higher. Over 8 eV ε₁ often grazes zero, so the plasmon can be many eV wide, and another zero could have counted. Its energy hasn't been tested against measurement."], "values": {"unscreened_plasma_energy_of_free_electrons_eV": 2.86, "least_unscreened_plasma_energy_over_polarisations_eV": 2.36, "polarisation_of_plasmon_and_onset": "across c", "lowest_plasmon_eV": 15.34, "interband_onset_eV": null, "reflectance_percent": {"450 nm": 53, "550 nm": 51, "633 nm": 52, "650 nm": 53}, "permittivity_at_633_nm": {"ε1": 0.44, "ε2": 18}, "interband_ε2": {"0.5 eV": 45, "0.75 eV": 36, "1 eV": 41, "1.25 eV": 37, "1.5 eV": 27, "2 eV": 18, "3 eV": 13, "5 eV": 6.4}, "colour_CIELAB": {"L*": 77, "a*": -1, "b*": -1, "C*": 1}, "sunlight_absorbed_by_an_opaque_piece_percent": 43, "daylight_through_a_10_nm_film_percent": 24, "width_of_hyperbolic_range_eV": 0.0, "absorption_of_a_small_sphere_in_water_um2_per_um3": {"400 to 700 nm": 16, "700 to 1350 nm": 4.8}, "mean_interband_ε2_from_800_to_2500_nm": 37}, "structure": {"cell": {"a": 3.276, "c": 13.931}, "sites": [["Zr", "2g", 0, 0, 0.3399], ["Zr", "2h", "1/3", "2/3", 0.1605], ["Zn", "1a", 0, 0, 0], ["Ga", "1d", "1/3", "2/3", 0.5], ["N", "2i", "2/3", "1/3", 0.249]], "relaxed_in": "r²SCAN", "starting_structure": "a calculated one from the Open Quantum Materials Database"}, "ground_state": {"method": "r²SCAN", "program": "dft", "energy_above_hull_meV_per_atom": 96, "magnetic_order": "none"}, "notes_on_the_results": {"notes": ["The free electrons' plasma energy is 2.86 eV (3.1 across c and 2.4 along c). The plasmon is given for light polarised across c, where the crystal conducts best. That polarisation's ε₁ first rises through zero at 0.59 eV, but with an ε₂ of 41 that is too damped to count as a plasmon. The lowest zero that is sharp, or has little loss, is the plasmon at 15.34 eV.", "Up to 8 eV, the mean ε₂ of the transitions between bands has a local peak of 9.6 at 6.1 eV. For light polarised across c, the ε₂ of the transitions between bands is already over 1 at 0.3 eV, the lowest energy that is looked at, so no onset is given. A clear window, in which it stays under 1 just above the plasmon, is looked for only where the plasmon lies under 5 eV.", "At 633 nm, by axis, ε is −0.44 + 19i across c and 2.2 + 18i along c. Depending on the polarisation, it reflects 53% across c and 50% along c, a contrast of 4 points by the unrounded values.", "Between 0.5 and 5 eV, a small sphere of it in water absorbs with its most prominent peak at 4.20 eV, where its cross-section for each volume is 63 μm² per μm³ and ε is −1.5 + 6.0i for the polarisation that absorbs most. The sphere's plasmon needs ε₁ near −3.5 and a small ε₂.", "From 2.38 eV to 3.15 eV, ε₁ is negative for one polarisation and positive for another, and that is the widest of several such stretches. But to count as hyperbolic it has to be larger in size than ε₂ in both, and no such range is 0.05 eV wide. Within that stretch it comes nearest at 2.84 eV, where ε is −3.9 + 13i across c and 1.1 + 14i along c."]}, "run_times": {"this_property": ["r²SCAN single point with independent-particle optics (8 atoms, 676 k-points, 103 bands, k·p interpolation between the k-points): 44 s on 4 vCPUs (AMD EPYC)."]}}